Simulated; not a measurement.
{"formula": "RbAg2AsO4", "space_group": "I-42m", "property": "relaxed structure and formation energy", "method": {"name": "r²SCAN", "program": "dft", "known_error": "On oxides and halides in our tests, it missed measured formation enthalpies by 0.07 eV per atom and volumes by 1% on average. Its competing phases and elements may have used any of our builds. Put on one zero, their energies agreed within 0.13 meV per atom in nine of ten, but about one magnetic run in fifty ended in another state."}, "notes": ["A learned potential took the relaxation's first steps, and DFT finished it. No distortion of lower symmetry was looked for, except any that an order of spins or orbitals brings, so the crystal may be unstable against one.", "The hull is built from a list of measured and predicted phases of these elements, in the same method. Most of those were relaxed by a learned potential and then loosely by DFT, which in a few left the potential's cell as it was.", "In our tests the cohesive energies of 22 transition metals missed by 0.4 eV per atom on average, and a compound carries its elements' errors in proportion.", "The formation energy is relative to bcc Rb, fcc Ag, black As (not its usual form) and O₂ molecules.", "r²SCAN puts Cu's and Ag's filled d levels too high, so such a compound's gap is typically 0.8 to 1.5 eV too narrow, and can close."], "structure": {"cell": {"a": 5.907, "c": 7.3}, "sites": [["Rb", "2a", 0, 0, 0], ["Ag", "4d", 0, 0.5, 0.25], ["As", "2b", 0, 0, 0.5], ["O", "8i", 0.1675, 0.1675, 0.3671]], "relaxed_in": "r²SCAN", "before_relaxation": {"source": "a calculated one, made by putting other elements into a structure from the Materials Project or the Crystallography Open Database and relaxing it with the learned potential PET-OMat", "space_group": "I-42m", "cell": {"a": 5.975, "c": 7.51}, "sites": [["Rb", "2a", 0, 0, 0], ["Ag", "4d", 0, 0.5, 0.25], ["As", "2b", 0, 0, 0.5], ["O", "8i", 0.169, 0.169, 0.3677]]}}, "values": {"formation_energy_eV_per_atom": -1.14, "energy_above_hull_meV_per_atom": 0, "cohesive_energy_eV_per_atom": 3.73, "band_gap_eV": 0.91, "gap_is_direct": false, "least_direct_gap_eV": 1.6, "density_g_per_cm3": 5.74, "volume_Å3_per_atom": 15.92, "magnetic_order": "none", "dimensions_of_bonding": 3, "is_polar": false, "nearest_neighbours_Å": {"As–O": 1.7, "Ag–O": 2.36, "Rb–O": 2.94}, "neighbours": {"Rb": "8 O (4 at 2.94 and 4 at 3.02 Å) [distorted RbO₈ triangular dodecahedron]", "Ag": "4 O at 2.36 Å [AgO₄, with angles of 98 and 138°]", "As": "4 O at 1.70 Å [AsO₄ tetrahedron]", "O": "1 As at 1.70 Å, 2 Ag at 2.36 Å and 2 Rb at 2.94 and 3.02 Å"}, "shortest_distances_of_other_pairs_Å": {"Rb–Ag": 3.47, "Ag–Ag": 3.65}, "lowest_mixture_of_other_formulas": [{"formula": "Ag3AsO4", "space_group": "C2/c", "share_of_atoms": 0.5, "formation_energy_eV_per_atom": -0.757, "structure_is_by_analogy": true}, {"formula": "Rb4As2O7", "space_group": "P1", "share_of_atoms": 0.406, "formation_energy_eV_per_atom": -1.809, "structure_is_by_analogy": true}, {"formula": "Ag2O", "space_group": "Pn-3m", "share_of_atoms": 0.094, "formation_energy_eV_per_atom": -0.148, "structure_is_from": "the Materials Project"}], "energy_above_that_mixture_meV_per_atom": -13}, "notes_on_the_results": {"notes": ["Through its 4 O, Ag shares corners with 4 Ag (Ag–O–Ag 125°) and 4 As. Through its 4 O, As shares corners with 8 Ag. That count leaves out Rb.", "Another structure of this formula, one from Alexandria in space group I222, lies 1 meV per atom below the crystal, which counts as a tie, and has nearly the same volume.", "No lower state came from starting with parallel or opposed spins.", "The band gap is indirect, from the zone-boundary point k = (0, 0, 1) to Γ. The least direct gap lies at Γ. Here k is in the reciprocal axes of the conventional cell."]}, "run_times": {"relaxation_and_ground_state": ["The learned potential PET-MAD, first guess at the structure, which DFT may not use (8 atoms): 13 s on 4 vCPUs (AMD EPYC).", "r²SCAN single point, 5 runs (8 atoms): from 4 s (5×5×5 k-mesh, light settings) to 12 s (4×4×4 k-mesh, spin-polarised) on 4 vCPUs (AMD EPYC), summing to 38 s.", "r²SCAN relaxation (8 atoms, 144 k-points, 6 steps): 8 s on 4 vCPUs (Intel Xeon 6975P-C).", "r²SCAN single point with band energies, 2 runs (8 atoms, 192 k-points): 7 s (bands at 6 k-points) and 26 s (bands at 107 k-points) on 4 vCPUs.", "Together these used 6.1 vCPU-minutes."]}}